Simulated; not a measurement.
{"formula": "TaFeCoSn", "space_group": "F-43m", "property": "band gap", "method": {"name": "HSE06, without phonons or spin–orbit coupling", "program": "dft", "known_error": "In our tests HSE06 closed several narrow gaps, of up to 0.3 eV, and an optical one of 0.75 eV. A zero can also be false where the real crystal has a lower symmetry."}, "notes": ["The remaining notes are on the crystal's structure and ground state.", "r²SCAN puts the magnetic metals Cr, Fe and Co too low in energy beside many of their compounds, so one that has been made can seem unstable, most of all where that element is among its competing phases. r²SCAN puts grey tin, the reference for Sn, about 0.1 eV per atom too far below white tin, the metal (against the real difference in Mehl et al., arXiv:2010.07168). So a metal's formation energy can be about 0.1 eV too high for each Sn atom, as our fit to measured intermetallics also finds, with a wide scatter. That changes its energy above the hull only where elemental Sn is a competing phase.", "r²SCAN can give a metal moments that are too large, or that the real one lacks, and can choose the wrong order."], "structure": {"cell": {"a": 6.125}, "sites": [["Ta", "4a", 0, 0, 0], ["Fe", "4c", 0.25, 0.25, 0.25], ["Co", "4d", 0.75, 0.75, 0.75], ["Sn", "4b", 0.5, 0.5, 0.5]], "relaxed_in": "r²SCAN", "starting_structure": "a calculated one from the Open Quantum Materials Database"}, "values": {"band_gap_eV": 0.0}, "ground_state": {"method": "r²SCAN", "program": "dft", "energy_above_hull_meV_per_atom": 114, "band_gap_eV": 0.0, "band_gap_with_spin_orbit_eV": 0.0, "magnetic_order": "ferromagnetic"}, "notes_on_the_results": {"notes": ["It isn't counted as a half-metal in HSE06: the minority spin has a gap of 0.48 eV, but the Fermi level lies at or beyond its lower edge."]}, "run_times": {"this_property": ["HSE06 single point with band energies, 2 runs (4 atoms, 7×7×7 k-mesh, spin-polarised): 24 s (bands at 1 k-point) and 29 s (bands at 7 k-points) on 16 vCPUs (AMD EPYC).", "HSE06 single point (4 atoms, 7×7×7 k-mesh, spin-polarised): 22 s on 16 vCPUs (AMD EPYC).", "Together these used 20 vCPU-minutes."]}}